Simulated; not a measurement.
{"formula": "LiGaTe2", "space_group": "I-42d", "property": "relaxed structure and ground state", "method": {"name": "PBEsol", "program": "dft", "in_general": "The crystal is relaxed with density functional theory in a plane-wave PAW code, using PBEsol, a GGA functional, with spin. DFT starts from a learned potential's guess (PET-MAD or PET-OMat) where that lies near the starting structure, and from the starting structure too where the guess goes far. A few collinear magnetic orders are tried wherever a moment survives, and the relaxation keeps the starting symmetry unless such an order lowers it. All this is at 0 K, for perfectly ordered crystals, without zero-point energy, spin–orbit coupling, a Hubbard U or long-range dispersion forces.", "caveats": ["Spin–orbit coupling, which is left out, may narrow this gap. In our tests on 257 tellurides, pooled over methods from PBE and r²SCAN to hybrids and G₀W₀, it took 0.2 eV off the gap in the median, and up to 0.6."]}, "values": {"volume_Å3_per_atom": 29.3, "density_g_per_cm3": 4.7, "formation_energy_eV_per_atom": -0.579, "band_gap_eV": 1.68, "least_direct_gap_eV": 1.74, "magnetic_order": "none"}, "structure": {"cell": {"a": 6.32, "c": 11.737}, "sites": [["Li", "4a", 0, 0, 0], ["Ga", "4b", 0, 0, 0.5], ["Te", "8d", 0.2641, 0.25, 0.125]], "relaxed_in": "PBEsol", "starting_structure": "a calculated one from the Materials Project", "before_relaxation": {"space_group": "I-42d", "cell": {"a": 6.357, "c": 11.859}, "sites": [["Li", "4a", 0, 0, 0], ["Ga", "4b", 0, 0, 0.5], ["Te", "8d", 0.2661, 0.25, 0.125]]}}, "notes_on_the_results": {"notes": ["Relaxed LiGaTe₂: space group I-42d, 8 atoms in the primitive cell, 29.30 Å³ per atom, 4.70 g/cm³", "Neighbours: Li has 4 Te at 2.73 Å [LiTe₄ tetrahedron, angles 107 to 115°]. Ga has 4 Te at 2.62 Å [GaTe₄ tetrahedron]. Te has 2 Ga at 2.62 Å and 2 Li at 2.73 Å.", "Formation energy: −0.579 eV per atom, from bcc Li (space group Im-3m), α-Ga (space group Cmce) and trigonal Te (space group P3_121).", "Magnetism: no moments survive from a start with parallel spins.", "Band gap (PBEsol): 1.68 eV, indirect, from Γ to the zone-boundary point k = (0, 0, 1). The least direct gap is 1.74 eV, at Γ. Spin–orbit coupling, which is left out, may narrow this gap. In our tests on 257 tellurides, pooled over methods from PBE and r²SCAN to hybrids and G₀W₀, it took 0.2 eV off the gap in the median, and up to 0.6. Here k is in the reciprocal axes of the conventional cell."]}, "run_times": {"this_calculation": ["PBEsol single point, 2 runs (8 atoms): 6 s (36 k-points, spin-polarised) and 7 s (200 k-points) on 4 vCPUs (AMD EPYC).", "PBEsol relaxation (8 atoms, 36 k-points, 6 steps): 7 s on 4 vCPUs (AMD EPYC).", "PBEsol single point with band energies, 2 runs (8 atoms, 36 k-points): 7 s (bands at 28 k-points) and 8 s (bands at 49 k-points) on 4 vCPUs (AMD EPYC).", "Together these used 2.3 vCPU-minutes."]}}